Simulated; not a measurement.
{"material": "amorphous B₇₀H₁₈N₁₂ at 1.861 g/cm³", "family": "covalent amorphous films", "design": {"base": "B", "second": "N", "second_percent": 12, "third": "H", "third_percent": 18, "fourth": null, "fourth_percent": 0, "packing": 75}, "nominal_atomic_percent": {"B": 70.0, "H": 18.0, "N": 12.0}, "method": "Learned potentials (NEPs) cooled 6 melts of about 115 atoms (starting temperature 2600 to 3400 K) at 5.7 to 29 K/ps, at the design's density. Of several coolings of each, the amorphous one of lowest energy was annealed by the learned potential PET-MAD. The amorphous ones were 5 from NEP89. r²SCAN+rVV10 then relaxed each glass's atoms at 0 K. Springs hindered gas molecules from forming while it was hot, and where there is Si they also hinder any O from bonding to C or H. The density is an input. So fast a quench leaves far more dangling bonds than a real film has, and the composition may really crystallise or unmix. VASP then calculated the cells in r²SCAN+rVV10 at one k-point, without spin. A cell counts as relaxed if no force is over 0.15 eV/Å. A learned potential proposes how the ions follow a strain or a field, and directions in which it slides are pinned. That can leave one cell's modulus a fifth too high. The moduli are Voigt's averages, an upper bound. Neighbours are counted within 0.4 Å of the sum of their covalent radii but not across four-membered rings, and their means are over the atoms other than hydrogen. The mean bond length averages each kind of bond's median, and leaves out bonds to hydrogen. The formation energy is from the elements' crystals and molecules, whose runs had their own cutoff and k-meshes, with no correction. The electrons' responses are plain r²SCAN's. The spectrum is of independent electrons on a finer mesh, with the empty bands raised by HSE06's shift. The index is at 633 nm, from ε∞ in a finite field, with that spectrum's dispersion. A defect's absorption can pull a cell's index below √ε∞.", "check_against_measurements": {"summary": "Against measurements on deposited films, at their measured densities, this method's mean error, and its root-mean-square error in a change, were: Young's modulus 15% high and 31% (9 cases, and 4 with no value); index 31% high and 76% (10 cases, and 7 with no value); dielectric constant κ 4% low and 23% (13 cases, and 1 with no value). Over amorphous materials of all sorts, they were 1% high and 2% for 50 bond lengths, and 1% high and 13% for 53 coordination numbers. The index did no better than predicting no change. No formation energy or thermal conductivity was compared.", "properties": {"Young's modulus": {"bar": "missed, with an error in a change of 31%, against a bar of 22% and 143% for predicting no change", "least_change_taken_as_resolved": "37%"}, "dielectric constant κ": {"bar": "missed, with an error in a change of 23%, against a bar of 15% and 40% for predicting no change", "least_change_taken_as_resolved": "27%"}, "mean bond length": {"bar": "missed, with an error in a change of 2.7% among films, against a bar of 2% and 22% for predicting no change", "least_change_taken_as_resolved": "4%"}, "mean coordination number": {"bar": "missed, with an error in a change of 13% (15% among films), against a bar of 10% and 69% for predicting no change", "least_change_taken_as_resolved": "17%"}}, "failed": {"refractive index": "an error in a change of 76%, against a bar of 3.5% and 18% for predicting no change"}}, "caution": "Some of these results are doubtful; see the notes after them.", "density_g_per_cm3": {"mean": 1.861, "standard_error": 0.0, "cells": 5}, "youngs_modulus_gpa": {"mean": 168.115, "standard_error": 5.094, "cells": 5}, "mean_coordination": {"mean": 5.03, "standard_error": 0.042, "cells": 5}, "mean_bond_length_angstrom": {"mean": 1.729, "standard_error": 0.002, "cells": 5}, "formation_energy_ev_per_atom": {"mean": -0.085, "standard_error": 0.014, "cells": 5}, "pressure_gpa": {"mean": -2.048, "standard_error": 0.992, "cells": 5}, "reuss_lower_bound_on_youngs_modulus_gpa": 152.847, "neighbours": {"B": {"B": {"number": 4.627, "median_distance_angstrom": 1.784}, "H": {"number": 0.224, "median_distance_angstrom": 1.193}, "N": {"number": 0.493, "median_distance_angstrom": 1.469}}, "H": {"B": {"number": 0.874, "median_distance_angstrom": 1.193}, "N": {"number": 0.223, "median_distance_angstrom": 1.021}}, "N": {"B": {"number": 2.87, "median_distance_angstrom": 1.469}, "H": {"number": 0.333, "median_distance_angstrom": 1.021}}}, "notes_on_the_results": {"remarks": ["1 of the 6 melts ended with crystallites or stacked layers, and is left out.", "Cell 1 gave no response to a field. Its ε∞ was very uneven or far too large, as a level in the gap can make it, and is left out.", "Cell 3 gave no response to a field. Its ε∞ was very uneven or far too large, as a level in the gap can make it, and is left out.", "Cell 4 gave no response to a field. Its ε∞ was very uneven or far too large, as a level in the gap can make it, and is left out.", "HSE06's highest filled and lowest empty levels at Γ, which may be a defect's, lie 1.05, 1.09, 1.35 eV apart in the cells. It puts the six levels on each side of the gap 0.56 eV further apart, on average, than r²SCAN does."]}, "run_times": ["melt and quenches on learned NEPs in LAMMPS, and an anneal on PET-MAD-S 1.6, 6 runs (114 to 116 atoms): 5,723 to 5,907 s each on 4 vCPUs (AMD EPYC).", "r²SCAN+rVV10 relaxation in VASP, 5 runs (114 to 116 atoms): 583 to 1,561 s each on 16 vCPUs (AMD EPYC, Intel Xeon).", "r²SCAN response to a field in VASP, 3 runs (114 to 116 atoms): 664 to 1,172 s each on 16 vCPUs (AMD EPYC, Intel Xeon).", "r²SCAN+rVV10 force constants in VASP, with no result: 345 s on 16 vCPUs (AMD EPYC).", "r²SCAN+rVV10 elastic constants in VASP, 5 runs (114 to 116 atoms): 851 to 1,345 s each on 16 vCPUs (AMD EPYC).", "HSE06 levels in VASP, 3 runs (114 to 116 atoms): 69 to 75 s each on 16 vCPUs (AMD EPYC).", "r²SCAN optical spectrum in VASP, 3 runs (114 to 116 atoms): 248 to 278 s each on 16 vCPUs (AMD EPYC, Intel Xeon).", "r²SCAN+rVV10 force constants in VASP, 2 runs (114 atoms): 443 to 676 s each on 16 vCPUs (AMD EPYC, Intel Xeon)."]}